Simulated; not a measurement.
{"formula": "TaFeB2", "space_group": "Pnma", "property": "orbital make-up of the electronic states", "method": {"name": "r²SCAN, with Löwdin's projections of the states", "program": "our DFT code", "known_error": "In our tests on 61 crystals, our DFT code and VASP agreed within 0.05 eV on a centre and 1 point on a share nine times in ten, but another choice of orbitals often changes a share by 10 to 60% of itself, and typically moves a centre by 0.1 eV, or by 0.3 for an early metal's d and 0.7 for a metal's p."}, "notes": ["Our DFT code projects the states on free atoms' orbitals, made orthogonal by Löwdin's method, and our own script averages over energy, so counts and shares are approximate.", "A shell's centre is the mean energy of the middle 80% of its filled states, over all its element's atoms, and its marks are the means around their 10% and 90% points. Its count includes its share of the bonds, so a formally empty shell has one too.", "Energies are from the Fermi level, and states are counted down to −12 eV, or −17 for Ta 5d and B 2p. A shell may have gaps between its marks, so its centre is a mean and needn't be a level. Weight in a distant band can pull a mark far out, and the centre too.", "Densities of states are of both spins, and are converged to about 5%, except beside narrow peaks and in dips. Those at the Fermi level are averaged over about 0.1 eV, so beside a steep edge they take in its tail.", "The rest of the states lies in shells that aren't named, such as most elements' outer s, or in no orbital, as between the atoms. Most metals' empty p shells aren't projected on, so their neighbours' counts and shares take in part of that weight.", "These states are calculated without spin–orbit coupling, which would split Ta 5d.", "The remaining notes are on the crystal's structure and ground state.", "r²SCAN can give a metal moments that are too large, or that the real one lacks, and can choose the wrong order."], "values": {"filled_shells": {"Ta 5d": {"electrons_per_atom": 3.9, "centre_eV": -3.88, "lower_mark_eV": -8.5, "upper_mark_eV": -1.0}, "Fe 3d": {"electrons_per_atom": 6.7, "centre_eV": -2.92, "lower_mark_eV": -5.5, "upper_mark_eV": -0.9}, "B 2p": {"electrons_per_atom": 2.7, "centre_eV": -5.16, "lower_mark_eV": -9.5, "upper_mark_eV": -2.0}}, "states_at_the_fermi_level_per_eV_per_atom": 0.18, "mean_states_per_eV_per_atom_in_ranges_from_the_fermi_level": {"−1.5 to 0 eV": 0.41, "−0.3 to 0 eV": 0.31, "0 to 0.3 eV": 0.22, "0 to 1.5 eV": 0.4}, "shares_at_the_fermi_level_percent": {"Fe 3d": 52, "Ta 5d": 32, "B 2p": 13, "the rest": 4}, "states_at_the_fermi_level_per_eV_per_atom_of_its_element": {"Ta 5d": 0.23, "Fe 3d": 0.38, "B 2p": 0.047}}, "structure": {"cell": {"a": 6.132, "b": 3.062, "c": 8.246}, "sites": [["Ta", "4c", 0.1368, 0.25, 0.1343], ["Fe", "4c", 0.4909, 0.25, 0.8902], ["B", "4c", 0.1633, 0.25, 0.8305], ["B", "4c", 0.25, 0.25, 0.4239]], "relaxed_in": "r²SCAN", "starting_structure": "a calculated one from the Open Quantum Materials Database"}, "ground_state": {"method": "r²SCAN", "program": "our DFT code", "energy_above_hull_meV_per_atom": 0, "magnetic_order": "antiferromagnetic"}, "notes_on_the_results": {"notes": ["Within 1.5 eV of the Fermi level the density of states, per eV and atom and averaged over about 0.1 eV, is highest (0.66) at −1.30 eV. Within 1.5 eV of the Fermi level it is lowest (0.15) at +0.05 eV."]}, "run_times": {"this_property": ["Our DFT code, r²SCAN single point with density of states (16 atoms, 360 k-points, 1,848-point k-mesh for the density of states, spin-polarised): 68 s on 16 vCPUs (AMD EPYC)."]}}